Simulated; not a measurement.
{"formula": "CoPd2Se2", "space_group": "Ibam", "property": "surface energy and work function", "of": {"face": "(0 1 0)", "termination": "Se, with Pd at 0.30 Å beneath it as cut"}, "method": {"name": "r²SCAN on a slab", "program": "dft", "known_error": "In our r²SCAN tests on four faces of Fe and Ni, work functions were 0.25 to 1.0 eV too low, and Fe's mean surface energy matched measurement; other magnets' are untested."}, "notes": ["The slab was started in the crystal's magnetic order, and no other was tried at the face.", "The surface stress is rough: in our test on one face of a metal, it went from 0.8 to 1.9 N/m with the mesh and the thickness.", "The moments are sizes, for each element's outermost atoms, however deep those lie. Each is within a sphere whose radius is about 0.4 of its atom's shortest bond, so a change in that bond at the face changes the value by that alone.", "The cut breaks 13.3 Pd–Se (2.66 to 2.67 Å) bonds per nm², for the two new faces together.", "The slab is bare and stoichiometric. A learned potential (PET-OMat) chose its cut and starting positions, from which r²SCAN relaxed it. A reconstruction may have been missed, and no other thickness was tried.", "The remaining notes are on the crystal's structure and ground state.", "r²SCAN can give a metal moments that are too large, or that the real one lacks, and can choose the wrong order.", "r²SCAN puts the magnetic metals Cr, Fe and Co too low in energy beside many of their compounds, so this crystal's energy above the hull may be too high."], "caution": "Some of these results are doubtful; see the notes after them.", "values": {"surface_energy_J_per_m2": 0.38, "work_function_eV": 4.91, "tensile_surface_stress_averaged_over_directions_N_per_m": 1.7, "outer_atoms_move_out_from_slab_middle_A": {"Se": 0.05}, "moment_within_spheres_of_topmost_atoms_μB": {"Co": 1.31}, "their_moment_within_spheres_in_the_crystal_μB": {"Co": 1.02}}, "structure": {"cell": {"a": 6.036, "b": 10.611, "c": 5}, "sites": [["Co", "4a", 0, 0, 0.25], ["Pd", "8j", 0.122, 0.3868, 0], ["Se", "8j", 0.2122, 0.141, 0]], "relaxed_in": "r²SCAN", "starting_structure": "a calculated one from the Materials Project", "slab": {"atoms": 40, "thickness_A": 10.6, "surface_cell": {"a": 7.84, "b": 7.84, "gamma": 79.3}}}, "ground_state": {"method": "r²SCAN", "program": "dft", "energy_above_hull_meV_per_atom": 62, "magnetic_order": "antiferromagnetic"}, "notes_on_the_results": {"notes": ["The atoms of so soft a crystal can stay where the learned potential left them, with forces under the limit, so the outer atoms' moves are unsure.", "The remaining notes are on the crystal's structure and ground state.", "A non-collinear magnetic order, of which none was calculated, is likely to be lower.", "In its magnetic order, a distortion shifts atoms by up to 0.01 Å, which is averaged out in the structure that is given."]}, "run_times": {"this_property": ["The learned potential PET-OMat, first guess at the structure, which DFT may not use (20 atoms): 12 s on 4 vCPUs (AMD EPYC).", "The learned potential PET-OMat, screening and relaxations of candidate slabs, 3 runs (at most 96 atoms): from 96 s (1 face) to 4.2 min (9 faces) on 16 vCPUs (AMD EPYC), summing to 7.5 min.", "r²SCAN relaxation in a fixed cell, 5 runs (spin-polarised, cell with vacuum): from 1.8 min (40 atoms, 25 k-points, 5 steps) to 31 min (40 atoms, 36 k-points, 10 steps) on 16 vCPUs (AMD EPYC), summing to 62 min.", "r²SCAN single point, 9 runs (spin-polarised): from 2.1 min (40 atoms, 49 k-points, cell with vacuum) to 13 min (80 atoms, 30 k-points, cell with vacuum) on 16 vCPUs (AMD EPYC), summing to 45 min.", "Together these used 31 vCPU-hours.", "These runs were for 5 cuts of its faces together."]}}